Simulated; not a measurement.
{"formula": "Sr3CaMnO6", "space_group": "R-3c", "property": "refractive index and optical absorption", "method": {"name": "r²SCAN+U by independent particles, moved to HSE06's gap, without excitons, local fields, phonons or spin–orbit coupling", "program": "dft", "known_error": "We have no test on magnets, and in our tests on 54 other crystals with direct gaps over 1.2 eV, it missed the refractive index measured below the gap by 3% on average."}, "notes": ["In a magnet one shift for all transitions is crude, and those within an ion's own shell, which colour many such crystals, are missing.", "The onsets share the error of HSE06's gap. In our tests on 44 magnetic insulators of 3d metals, HSE06 missed the measured gap, mostly an edge of absorption, by 0.7 eV on average, and was usually too wide.", "The remaining notes are on the crystal's structure and ground state.", "In our tests on oxides, the gap in r²SCAN with a U missed measured ones by 0.5 eV on average, and was about as often too wide as too narrow.", "r²SCAN+U can choose the wrong magnetic order, or give one to a crystal that really has none."], "structure": {"cell": {"a": 9.634, "c": 11.371}, "sites": [["Sr", "18e", 0.3643, 0, 0.25], ["Ca", "6a", 0, 0, 0.25], ["Mn", "6b", 0, 0, 0], ["O", "36f", 0.0217, 0.1733, 0.3988]], "relaxed_in": "r²SCAN+U (U = 1.7 eV on Mn)", "starting_structure": "a guess, made by putting other elements into another crystal's structure, and relaxing or resizing it with learned potentials"}, "values": {"refractive_index_at_long_wavelengths": 2.01, "electronic_permittivity": 4.05, "refractive_index_at_589_nm": 2.08, "refractive_index_at_589_nm_by_polarisation": {"across c": 2.06, "along c": 2.11}, "birefringence_at_long_wavelengths": 0.043, "birefringence_at_589_nm": 0.05, "abbe_number": 21, "onset_of_direct_absorption_at_1_per_μm_eV": 4.09, "onset_above_band_gap_eV": 0.0, "onset_of_direct_absorption_at_10_per_μm_eV": 4.1, "direct_absorption_at_589_nm_per_μm": 0, "efficiency_of_an_ideal_solar_cell_0.5_μm_thick_by_direct_absorption_percent": 0.0}, "ground_state": {"method": "r²SCAN+U", "program": "dft", "energy_above_hull_meV_per_atom": 0, "magnetic_order": "antiferromagnetic"}, "notes_on_the_results": {"notes": ["Every transition is moved up by 1.08 eV, which makes the least direct gap 4.09 eV, as in HSE06. That is also its band gap.", "The transition across r²SCAN+U's least direct gap, at Γ, is weak: its Kane energy 2|p|²/m is 0.36 eV, as a mean over polarisations (0.17 across c and 0.73 along c). Several states lie at each end, and the Kane energy is summed over those at one end. The first transition at that point whose mean Kane energy is 1 eV or more lies 0.57 eV higher. But absorption is strong just above that gap, so the transition across the least direct gap doesn't describe the edge.", "Up to 11 eV, the mean ε₂, smoothed, has peaks of 3.5 at 4.5 eV, 3.1 at 5.1 eV, 5.8 at 6.2 eV and 3.5 at 8.1 eV."]}, "run_times": {"this_property": ["HSE06 single point with band energies (22 atoms, 3×3×3 k-mesh, bands at 5 k-points, spin-polarised): 57 s on 16 vCPUs (AMD EPYC).", "r²SCAN+U single point with independent-particle optics, 2 runs (22 atoms, 128 k-points, spin-polarised): 35 s (1 k-point for the optics, 85 empty bands) and 16 min (116 empty bands) on 16 vCPUs (AMD EPYC).", "Together these used 4.7 vCPU-hours."]}}